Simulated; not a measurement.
{"formula": "InAl3N4", "space_group": "Cm", "property": "point defect", "of": {"defect": "N vacancy", "site": ["N", "2a", 0.4232, 0, 0.734]}, "method": {"name": "r²SCAN supercell at one k-point, searched from several starting structures in PBEsol, corrected for its size, and set against HSE06's band edges", "program": "VASP 6.6.1, with our DFT code for the band edges and the permittivity, and pydefect 0.10.1 for the correction", "known_error": "Seven anion vacancies' levels were 0.6 eV from measured ones on average; formation energies were 0.5 eV off for Schottky and Frenkel pairs, nearly all in halides, and a like calculation of neutral oxygen vacancies was 0.8 eV off."}, "notes": ["The remaining notes are on the crystal's structure and ground state.", "The gap in r²SCAN is typically 20 to 30% too narrow, by our tests."], "caution": "Some of these results are doubtful; see the notes after them.", "values": {"host_band_gap_eV": 3.5, "stable_charges": [2, 1, 0], "further_charges_may_be_stable": true, "transition_levels": [{"charges": "+2/+1", "above_valence_band_eV": 0.13, "below_conduction_band_eV": 3.37}, {"charges": "+1/0", "above_valence_band_eV": 3.46, "below_conduction_band_eV": 0.04, "kind": "shallow donor"}], "formation_energy_with_fermi_level_at_valence_band_top_eV": {"+3": -0.16, "+2": -0.45, "+1": -0.32, "0": 3.14}, "formation_energy_with_fermi_level_in_mid_gap_eV": 1.43, "growth_for_these_energies": {"chemical_potentials_from_elements_at_0_K_eV": {"N": -0.2}, "in_equilibrium_with": ["the phases into which the crystal would decompose, in its place", "elemental In", "solid AlN from the Materials Project"]}, "unpaired_electrons": {"+2": 1, "+1": 0}}, "structure": {"cell": {"a": 11.774, "b": 3.202, "c": 5.575, "beta": 117.84}, "sites": [["In", "2a", 0, 0, 0], ["Al", "2a", 0.2443, 0, 0.5813], ["Al", "2a", 0.4968, 0, 0.5036], ["Al", "2a", 0.7546, 0, 0.0932], ["N", "2a", 0.2037, 0, 0.2049], ["N", "2a", 0.4232, 0, 0.734], ["N", "2a", 0.6861, 0, 0.6944], ["N", "2a", 0.9375, 0, 0.2983]], "relaxed_in": "r²SCAN", "starting_structure": "an ordered model of a disordered alloy, made by putting other elements into a structure from the Materials Project or the Crystallography Open Database and relaxing it with the learned potential PET-OMat"}, "ground_state": {"method": "r²SCAN", "program": "our DFT code", "energy_above_hull_meV_per_atom": 85, "magnetic_order": "none"}, "repeats": [{"of": "the study of a defect", "report": ["With r²SCAN, our DFT code recomputed the charge states that are stable or nearly so, on VASP's structures, with its own PAW files and elemental energies. The conditions of growth, the permittivity and HSE06's shift of the band edges weren't recomputed. Our DFT code's orbitals weren't examined, so VASP's runs decide which states count, and which of them move with a band edge. VASP's values are in brackets. Counting from the valence-band top, it has (+2/+1) at 0.16 eV (0.13 eV); (+1/0) shallow, about 0.043 eV from the conduction-band bottom by a hydrogen-like model (shallow, about 0.043 eV from the conduction-band bottom by a hydrogen-like model). The defect's formation energy in mid-gap is 1.43 eV (1.43 eV). A shallow level comes from our DFT code's own mass, but the search for a deeper state wasn't repeated.", "VASP finds no acceptor level, and the states that our DFT code repeated give none. A shallow level is a hydrogen-like estimate from our DFT code's own mass, and the search for a deeper state wasn't repeated."], "run_times": {"this_calculation": ["Our DFT code, r²SCAN single point, 4 runs (1 k-point): from 11 s (71 atoms, charged cell) to 24 s (71 atoms, spin-polarised, charged cell) on 4 vCPUs (AMD EPYC), summing to 61 s.", "pydefect, finite-size charge corrections, 3 runs: 2 to 3 s each on 4 vCPUs (Intel Xeon), summing to 7 s.", "Our DFT code, r²SCAN single point with band energies (8 atoms, 225 k-points, bands at 26 k-points): 8 s on 4 vCPUs (AMD EPYC).", "Together these used 5.1 vCPU-minutes."]}}], "notes_on_the_results": {"notes": ["Charges from +3 to +1 were calculated, in a supercell of 72 atoms whose images lie 9.6 Å apart. There, at one mean-value k-point, away from Γ, VASP relaxed eight defect structures with PBEsol, and then, with r²SCAN, the best at each charge that the defect held. A relaxation stops, often at its first step in the second functional, once it is predicted to gain under 4 meV more in the first or 8 meV in the second, and that gain is counted. One that runs out of steps may have up to 50 meV left. The size correction (after Kumagai and Oba) uses a static permittivity of 8.7 to 9.7 by axis. Of three sites it is on the one that is lowest at a charge of +3, by 0.81 and 1.19 eV in PBEsol. Its other charges were started only there, and on another site its levels may differ. Of the four sites that N has, only three were calculated.", "Aligned by the mean electrostatic potential, HSE06's valence-band top lies 0.62 eV below r²SCAN's, and its conduction-band bottom 0.11 eV above r²SCAN's, whose gap is 2.77 eV with the supercell's settings. Unless it is said below, a deep level stays put while those edges move, so its depth changes by that edge's shift.", "The level (+1/0) is shallow: no supercell had that charge, and a hydrogen-like model with a calculated band mass of 0.26 free-electron masses binds it by roughly 0.043 eV.", "At a charge of +2, with one unpaired electron and 54% of the atoms' spin on two In and three N, its 2 nearest Al (at first 1.86 Å away) move by 0.3 to 0.6 Å outwards, and its 2 nearest In (at first 2.08 Å away) move about 0.1 Å inwards. At a charge of +1, its 2 nearest Al (at first 1.86 Å away) move about 0.25 Å outwards, and its 2 nearest In (at first 2.08 Å away) move about 0.2 Å inwards.", "By these energies the crystal can't form from N₂ at 1000 K and 1 bar (−1.03 eV for N), so, of the growths that its competing phases allow, the one that needs the least of that gas is taken, whether or not it is the best. These energies put the crystal 85 meV per atom above its competing phases of other formulas, so it is taken as level with them, which narrows the chemical potentials' range or fixes them.", "No run was made at a charge of 0, so a deeper state there isn't ruled out. No run was made at a negative charge, since the search stops where PBEsol shows no level of the defect's own for more electrons, so such a state isn't ruled out. That near the valence-band top, and at so high a charge, (+2/+1) may not lie in the gap at all, given the error of the correction for the cell's size. No search was made for a distortion that traps its electron on the host's atoms, and one so light is taken to stay free.", "With the Fermi level less than 0.32 eV above the valence-band top its energy is below zero, so it would form until it had pushed the Fermi level back. No growth is in equilibrium with so unstable a crystal. Its own atoms' chemical potentials are on average 0.08 eV higher than those that are used, and one element's may be several times that, which would shift the formation energies, but not the levels.", "At a charge of +3, where it isn't stable, the last carriers may be the band's own, which only so small a cell holds near the defect. The size correction reaches 1.6 eV, so the energy at a charge of +3 is less sure. The level (+2/+1) lies inside r²SCAN's own valence band, and would leave the gap if it moved with that edge to HSE06's. HSE06 often makes so wide a gap too narrow, by a few tenths of an eV or, in the widest, by over 2 eV, so levels may lie further from one edge or both than is given, and one just inside the true gap may be missed. The edges' error also passes into the formation energies of charged states, and of those with a shallow or localised carrier."]}, "run_times": {"this_property": ["Our DFT code, r²SCAN single point (8 atoms, 96 k-points): 5 s on 4 vCPUs (AMD EPYC).", "Our DFT code, HSE06 single point with band energies (8 atoms, 108 k-points, bands at 1 k-point): 18 s on 16 vCPUs (AMD EPYC).", "Our DFT code, r²SCAN single point with band energies (8 atoms, 225 k-points, bands at 4 k-points): 6 s on 4 vCPUs (AMD EPYC).", "Our DFT code, r²SCAN DFPT Γ-point phonons, permittivity and Born charges with their ground state (8 atoms, 160 k-points, further k-points of its own for the field's response): 17 s on 16 vCPUs (AMD EPYC).", "pydefect, finite-size charge corrections, 11 runs: 2 to 3 s each on 4 vCPUs, summing to 23 s.", "Its runs, timed or not, include those on the perfect crystal, and any on an element, but not those behind its hull of competing phases."]}}